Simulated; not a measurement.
{"formula": "Ag2MgGeTe4", "space_group": "I-42m", "property": "surface energy and band edges", "of": {"face": "(1 1 0)", "termination": "half a plane of Ag, with Te at 0.13 Å beneath it as cut"}, "method": {"name": "r²SCAN+rVV10 on a slab", "program": "dft"}, "notes": ["The cut leaves half of one plane on each side, and a face that ends in a whole plane can have very different values.", "The cut breaks 7.1 Ag–Te (2.75 Å) and 3.5 Mg–Te (2.83 Å) bonds per nm², for the two new faces together.", "The slab is bare and stoichiometric. A learned potential (PET-OMat) chose its cut and starting positions, from which r²SCAN+rVV10 relaxed it.", "The values leave out spin–orbit coupling.", "The remaining notes are on the crystal's structure and ground state.", "The ground state's two gaps alone don't show whether spin–orbit coupling has inverted the bands.", "r²SCAN+rVV10 puts Cu's and Ag's filled d levels too high, so such a compound's gap is typically 0.6 to 1.1 eV too narrow, and can close.", "With spin–orbit coupling a gap in r²SCAN+rVV10 is usually too narrow, unless the bands are inverted, so it needn't be nearer the real one than the gap without."], "caution": "Some of these results are doubtful; see the notes after them.", "values": {"surface_energy_J_per_m2": null, "ionisation_energy_eV": null, "electron_affinity_eV": null}, "structure": {"cell": {"a": 6.314, "c": 12.623}, "sites": [["Ag", "4d", 0, 0.5, 0.25], ["Mg", "2a", 0, 0, 0], ["Ge", "2b", 0, 0, 0.5], ["Te", "8i", 0.2353, 0.2353, 0.3769]], "relaxed_in": "r²SCAN+rVV10", "starting_structure": "a calculated one, made by putting other elements into a structure from the Materials Project or the Crystallography Open Database and relaxing it with the learned potential PET-OMat", "slab": {"atoms": 24, "thickness_A": 13.4, "surface_cell": {"a": 7.73, "b": 7.73, "gamma": 109.4}}}, "ground_state": {"method": "r²SCAN+rVV10", "program": "dft", "energy_above_hull_meV_per_atom": 37, "magnetic_order": "none"}, "notes_on_the_results": {"notes": ["More than 3.5 Å below the face, neighbouring atoms move 0.5 Å against each other as the slab relaxes, so it may no longer be a piece of this crystal. So its figures are unreliable, and none is given as a value."], "on_the_method": {"known_error": "None applies, since it gives no value."}}, "run_times": {"this_property": ["The learned potential PET-OMat, first guess at the structure, which DFT may not use (8 atoms): 7 s on 4 vCPUs (Intel Xeon).", "The learned potential PET-OMat, screening and relaxations of candidate slabs, 3 runs (at most 128 atoms): from 57 s (1 face) to 3.2 min (13 faces) on 16 vCPUs, summing to 5.2 min.", "r²SCAN+rVV10 relaxation in a fixed cell (16 atoms, 16 k-points, cell with vacuum, 5 steps): 41 s on 4 vCPUs (AMD EPYC 9R45).", "r²SCAN+rVV10 single point, 5 runs: from 16 s (8 atoms, 128 k-points) to 42 s (16 atoms, 25 k-points, cell with vacuum) on 4 vCPUs (AMD EPYC), summing to 2.5 min.", "r²SCAN+rVV10 single point, 13 runs: from 17 s (24 atoms, 9 k-points, cell with vacuum) to 5.8 min (80 atoms, 28 k-points, cell with vacuum) on 16 vCPUs (AMD EPYC), summing to 16 min.", "r²SCAN+rVV10 relaxation in a fixed cell, 6 runs (cell with vacuum): from 34 s (24 atoms, 9 k-points, 7 steps) to 1.9 min (40 atoms, 25 k-points, 7 steps) on 16 vCPUs (AMD EPYC), summing to 5.7 min.", "r²SCAN+rVV10 single point with band energies (24 atoms, 25 k-points, bands at 16 k-points, cell with vacuum): 34 s on 16 vCPUs (AMD EPYC).", "r²SCAN+rVV10 single point with band energies (8 atoms, 75 k-points, bands at 1 k-point): 9 s on 4 vCPUs (AMD EPYC).", "HSE06 single point with band energies (8 atoms, 75 k-points, bands at 2 k-points): 26 s on 16 vCPUs (AMD EPYC).", "HSE06 single point (8 atoms, 75 k-points): 59 s on 16 vCPUs (Intel Xeon).", "HSE06 single point, 2 runs (9 k-points, cell with vacuum): 41 s (16 atoms) and 2.1 min (24 atoms) on 16 vCPUs (AMD EPYC).", "Together these used 8.8 vCPU-hours.", "These runs were for 5 cuts of its faces together."]}}